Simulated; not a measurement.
{"step": "CH2NH2* → CH2* + NH2*", "face": "ScSi(010)", "about": "Part of a network of reactions for the thermal atomic layer deposition of ScSi on itself. The slab was cut from the crystal at rev-vdW-DF2's lattice (a = 3.975, b = 9.870, c = 3.658 Å), and is 7.6 Å thick, with its lowest 50% of atoms held and Sc and Si outermost. In rev-vdW-DF2 it had the lowest surface energy of 26 endings of 9 low-index faces that aren't polar, each in its smallest cell, at chemical potentials midway between those of the film's equilibria with its two neighbouring solids. In rev-vdW-DF2's tests of this slab with Cl, CO and an adatom, a finer k-mesh than the energies' moved an energy of adsorption by up to 0.01 eV (0.6%), a wider cell (where the site was the same) by 0.007 eV (0.3%), and more held layers by 0.02 eV (1.1%), where the percentages are of those energies' mean size. Its low work function can bring the program's warning of density in the vacuum, but 7.5 Å more vacuum moved the energies of HN(CH₃)₂, CH₃ and Br by at most 0.001 eV (0.1% of their binding).", "method": "Plane-wave PAW DFT in our DFT code. rev-vdW-DF2 made the structures and vibrations, from starts that learned potentials proposed, and r²SCAN+rVV10, optB88-vdW and RPBE are single points on those structures. optB88-vdW is close kin to rev-vdW-DF2, so their agreement shows little, and RPBE has no dispersion, so it binds large fragments too weakly. A star marks what is adsorbed. Each fragment is alone in its cell on a clean face, where a film that grows is crowded and rough. Energies are electronic, with no zero-point energy unless they say so. The slab is Sc32Si32, with its lowest 32 atoms held, in a cell of 1.16 nm² by 25 Å, with a dipole correction. Its k-mesh is 2×2 shifted for structures and 3×3 for energies, which are extrapolated from a Gaussian smearing of 0.2 eV. Each energy had a search for lower electronic states. rev-vdW-DF2's also tested for a magnet, and the other methods have spin only where it found one. Wavenumbers are with the slab held still, so by the reduced mass the stretch of a bond to one of its atoms is too low, by up to about half where that atom is much the lighter. Reactants and products are each at their lowest found, and apart, from runs that aren't among those timed here. Atoms count as bonded within 1.22 times the sum of their covalent radii plus 0.1 Å, and hollows of different stacking aren't told apart.", "search": "The learned potential PET-MAD began 18 scans and 40 guesses with the bonds half made, and refined the lowest, which it also tried at 24 other places. Another learned potential climbed from 32 copies of the lowest tops. DFT tried 3 of the lowest paths, and a lower one may exist. Moves between sites and conformers are taken to be faster than the step. One calculator jumped between all these structures, which is the likely cause of any warning on its trajectory's energy.", "known_errors": ["Against 15 barriers of small molecules on Ru, Rh, Ir and NiAl, derived from measurements (three are those of functionals that match molecular beams, one of them RPBE), the mean absolute error was 0.41 eV (46% of the mean size) in rev-vdW-DF2, 0.50 (55%) in r²SCAN+rVV10, 0.35 (39%) in optB88-vdW and 0.16 (18%) in RPBE. On average rev-vdW-DF2 put the 7 from the gas 0.56 eV (77%) too low, the 5 splittings on the surface 0.29 eV (31%) too low and the 3 recombinations 0.28 eV (22%) too high. In rev-vdW-DF2, 29 differences between them of over 0.2 eV (0.87 on average) were 58% off, and 86% had the right sign. So rev-vdW-DF2 missed our pass mark (0.2 eV and 25%, with differences under 50% off and 85% right in sign). RPBE met it. Trends between faces are barely tested. No measured case had a halogen, a precursor or a large ligand, or was on Mo or a silicide.", "A random 162 steps were searched again on PET-MAD alone, about three times as hard and from another seed. In rev-vdW-DF2 its top was over 0.1 eV lower (about 14% of a typical barrier) in 24, and that much higher in 11. Only 10 of the lower ones were converged saddles that lead to the products, and those were at most 0.5 eV lower.", "As a test of the program alone, VASP made r²SCAN+rVV10 single points on the same structures for 1099 steps of smaller fragments without spin. Its barriers differed from our DFT code's by a mean 0.004 eV (0.6% of their mean size), and by at most 0.03."], "outcome": "The top is a saddle that was converged on DFT's forces, with a negative curvature along its mode. DFT relaxations from its two sides gave the structures before and after it. Those could stop at 0.05 eV/Å, so either may be a shelf and no true minimum.", "top_above_the_reactants_eV": {"rev-vdW-DF2": 1.23, "r²SCAN+rVV10": 1.26, "optB88-vdW": 1.16, "RPBE": 1.19, "range": "0.10 eV, 8% of their mean size (0.10 eV without RPBE)"}, "reaction_energy_eV": {"rev-vdW-DF2": -0.59, "r²SCAN+rVV10": -0.63, "optB88-vdW": -0.61, "RPBE": -0.46, "range": "0.17 eV, 30% of their mean size (0.04 eV without RPBE)", "signs": "agree"}, "rates": {"about": "By transition-state theory, at kT/h over the highest in free energy of the top and the two sides, with no tunnelling, diffusion or count of equivalent paths. Where two fragments meet, a constant is per site, and is to be multiplied by both coverages. The adsorbate's atoms vibrate harmonically on a rigid slab, with imaginary modes and those under 50 cm⁻¹ raised to that, which understates the entropy of what is loosely bound.", "°C": [200, 300, 400], "forward": {"rev-vdW-DF2_zero_point_change_to_the_top_eV": -0.16, "rev-vdW-DF2_prefactor_over_the_top_at_300_°C_per_s": "2.2e+13", "log10_rate_constant_per_s": {"rev-vdW-DF2": [1.7, 3.9, 5.4], "r²SCAN+rVV10": [1.5, 3.7, 5.2], "optB88-vdW": [2.5, 4.5, 5.9], "RPBE": [2.2, 4.2, 5.7], "range": [1.0, 0.8, 0.7], "range_without_RPBE": [1.0, 0.8, 0.7]}}, "backward": {"rev-vdW-DF2_zero_point_change_to_the_top_eV": -0.01, "rev-vdW-DF2_prefactor_over_the_top_at_300_°C_per_s": "2.4e+13", "log10_rate_constant_per_s": {"rev-vdW-DF2": [-6.0, -2.5, -0.1], "r²SCAN+rVV10": [-6.6, -3.1, -0.6], "optB88-vdW": [-5.4, -2.1, 0.3], "RPBE": [-4.1, -1.0, 1.1], "range": [2.5, 2.1, 1.7], "range_without_RPBE": [1.2, 1.0, 0.9]}}}, "in_rev-vdW-DF2": {"apart": {"CH2NH2*": "C to 1 Sc; N to 1 Sc", "CH2*": "C to 2 Sc and 1 Si", "NH2*": "N to 2 Sc"}, "along_the_path": {"before": {"eV_against_the_top_on_the_structures_mesh": -1.19, "parting_C1–N4_Å": 1.5, "bonded": "C to 2 Sc; N to 1 Sc"}, "top": {"eV_against_the_top_on_the_structures_mesh": 0.0, "parting_C1–N4_Å": 2.37, "bonded": "C to 2 Sc; N to 1 Sc"}, "after": {"eV_against_the_top_on_the_structures_mesh": -1.38, "parting_C1–N4_Å": 3.73, "bonded": "C to 2 Sc; N to 2 Sc"}}, "at_the_top": {"bonds_to_the_slab_Å": {"C1–Sc(s)": [2.23, 2.76], "N4–Sc(s)": [2.06]}, "own_bonds_Å": {"C1–H2": 1.1, "C1–H3": 1.1, "N4–H5": 1.02, "N4–H6": 1.02}, "bader_charge_e": -1.07, "bader_charges_e": {"C1": -0.57, "H2": -0.03, "H3": -0.03, "N4": -1.12, "H5": 0.34, "H6": 0.34}, "work_function_eV": {"clean": 2.93, "with_it": 3.16}, "d_band_centre_of_the_bonded_atoms_when_clean_eV": 1.38, "moment_of_the_cell_μB": 0.6, "largest_move_of_a_slab_atom_Å": 0.32, "wavenumbers_cm-1": "279i 89 118 150 326 329 428 446 456 573 677 796 1294 1480 2911 2987 3390 3479", "structure_Å": "C1 0.00 0.00 2.05; H2 -0.67 0.59 2.70; H3 0.65 -0.62 2.69; N4 -1.59 -1.73 2.33; H5 -2.22 -1.19 2.93; H6 -1.01 -2.31 2.94; Sc(s) -1.43 -1.56 0.28; Sc(s) 0.83 0.90 0.19"}}, "run_times": ["a search for a fragment's poses with the learned potential PET-MAD (70 atoms): 208 s on 16 vCPUs (Intel Xeon).", "a search for a step's saddles with the learned potential PET-MAD (70 atoms): 1,029 s on 16 vCPUs (AMD EPYC).", "rev-vdW-DF2 search for a saddle and its ends in our DFT code, with the learned potential PET-MAD choosing the steps (70 atoms): 542 s on 16 vCPUs (AMD EPYC).", "rev-vdW-DF2 relaxation of a slab in our DFT code (64 atoms): 66 s on 16 vCPUs (Intel Xeon).", "rev-vdW-DF2 single point on a slab in our DFT code, with a search for lower electronic states, 3 runs (64 to 70 atoms): 26 to 255 s each on 16 vCPUs (AMD EPYC, Intel Xeon).", "r²SCAN+rVV10 single point on a slab in our DFT code, with a search for lower electronic states, 2 runs (64 to 70 atoms): 99 to 301 s each on 16 vCPUs (AMD EPYC).", "optB88-vdW single point on a slab in our DFT code, with a search for lower electronic states, 2 runs (64 to 70 atoms): 34 to 504 s each on 16 vCPUs (AMD EPYC).", "RPBE single point on a slab in our DFT code, with a search for lower electronic states, 2 runs (64 to 70 atoms): 48 to 255 s each on 16 vCPUs (Intel Xeon).", "searches for saddles and their ends with a learned potential, and not DFT (70 atoms): 14 s on one shared H100.", "rev-vdW-DF2 force constants of an adsorbate by finite differences in our DFT code (70 atoms): 551 s on 16 vCPUs (Intel Xeon)."]}